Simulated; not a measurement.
{"material": "amorphous SiO₂/largely crystalline HfO₂ with an oxide layer of 75% Zr and 25% Ti", "family": "dipole layers between amorphous silica and largely crystalline hafnia", "design": {"dopant": "Zr", "codopant": "Ti", "share": 25}, "added_cations_1e14_per_cm2": {"Ti": 1.81, "Zr": 5.44}, "method": "Learned potentials made this structure. NEP89 quenched the two films, and PET-MAD relaxed them, and then, with every mass set to 25 u, melted the middle of the stack at 5000 K, held it at 3200 K for 4.5 ps, cooled it to 1400 K in 9 ps and then to 100 K, and relaxed it. r²SCAN at 500 eV (PAW, Γ point, dipole correction) then relaxed it for up to 12 steps, towards 0.12 eV/Å. Atoms tagged 0 stayed where the potentials put them, and those tagged 2 moved as one body. The undoped stacks' and crystalline oxides' values were calculated beforehand in the DFT code, with the same PAW files. A threshold shift is the vacuum step of a blank, which is the same stack with a layer of HfO₂, less this stack's.", "check_against_measurements": "This method missed its check: for six elements, differences between mean shifts were 0.32 V off, where 0.25 was allowed and predicting no change gives 0.44. That supports a large change's direction, and not its size. The other quantities are unchecked. Measured with Ti alone, in other stacks: about +0.25 V for 1 nm of its oxide (Maeng et al., Applied Physics Letters 96, 082905, 2010). No measured shift was compared for Zr.", "limits": "There is no silicon channel, gate metal or fixed charge, and the layer was put at the interface by hand. The potentials have no explicit long-range electrostatics. PET-MAD's energies favour large dipoles more than r²SCAN's do, so it probably exaggerates differences between layers. The slab's free faces can set its gap. The melt's height is fixed by an assumed volume for each oxide, which the added thickness mostly repeats.", "note": "This is one small glass. Its step scatters from glass to glass by 0.6 to 1.2 V, depending on the layer, so only the mean of many is a prediction. A state's shares are as the DFT code divides it among the atoms, and another division would give other shares.", "zero_of_the_shifts": "The blank only adds HfO₂ to HfO₂, which should shift nothing, yet its vacuum step lies 0.26 ± 0.05 V from that of the stack with no layer, for an unknown cause. So the zero of these shifts is unsure by about that much, and those from the blank were mostly more negative than the measured ones. This layer's mean shift is negative from the blank and positive from the stack with no layer, so the calculation doesn't show which way it moves a threshold.", "threshold_shift_of_all_cells_V": {"mean": -0.047, "standard_error": 0.061, "cells": 127, "mean_from_the_stack_with_no_layer": 0.218}, "r2SCAN": {"vacuum_step_hafnia_less_silica_eV": -1.008, "slab_gap_eV": 3.759, "highest_filled_state_shares": {"O": 0.94, "Si": 0.0, "Hf": 0.02, "Zr": 0.04, "Ti": 0.0}, "lowest_empty_state_shares": {"O": 0.23, "Si": 0.02, "Hf": 0.01, "Zr": 0.03, "Ti": 0.72}, "threshold_shift_V": 0.274, "largest_force_left_eV_per_angstrom": 0.039, "dopants": {"Ti": {"effective_coordination_number": 3.48, "oxygen_bond_angstrom": 1.799, "share_of_its_oxygens_on_Si": 0.5, "share_of_its_oxygens_on_Hf": 0.25}, "Zr": {"effective_coordination_number": 5.15, "oxygen_bond_angstrom": 2.067, "share_of_its_oxygens_on_Si": 0.34, "share_of_its_oxygens_on_Hf": 0.62}}, "Si_O_Si_bridges": 42, "oxygens_on_one_Si": 12, "O_O_bonds": 0}, "structure_from_the_learned_potentials": {"cell_angstrom": [10.5, 10.5, 29.0], "elements": "O O Si O O O O O O O Si O O O Si Si O O Si Si O O Si Si O O Si O Si Si O Si Si Si Si Si O Si Si O Si O Si O O O O O Si O O O O O O Si O O O O O O O Si O O Si O O O O O O Hf Hf Hf O O O Hf O O O O O Hf O O O Hf Hf Hf O O O Hf O O O O O Hf O O O O O O O Hf O O O O Hf O Hf O O Hf Hf O O O Hf O O O O O Hf O Hf Hf Hf Hf O Hf O O O Hf O Hf Zr Zr O Zr O O O O Ti O Zr O O Zr O O O O O O Zr Ti O O", "tags": "101000101101001011110110100000111000111111111010111100001000001000010111221122212111221111121222212112122121221211111212211122222221111211122221111111111111111111111111", "positions_angstrom": [[8.719, 8.739, 10.027], [10.096, 2.97, 6.018], [1.321, 7.441, 12.301], [10.276, 7.886, 8.141], [8.275, 9.634, 7.497], [0.673, 5.413, 7.259], [5.122, 4.252, 10.386], [6.567, 9.819, 5.353], [0.988, 6.302, 9.69], [1.369, 10.477, 14.911], [7.968, 6.648, 6.367], [4.649, 9.326, 14.318], [10.433, 0.871, 7.562], [6.603, 4.826, 8.359], [6.515, 6.896, 12.062], [10.237, 1.318, 6.008], [5.586, 2.448, 12.944], [0.632, 1.043, 12.546], [9.579, 1.293, 12.089], [1.442, 5.081, 10.64], [8.426, 7.992, 5.511], [3.625, 2.253, 11.116], [2.356, 7.412, 15.296], [3.906, 7.888, 7.917], [3.965, 8.668, 9.323], [9.047, 0.356, 5.383], [1.273, 0.52, 8.393], [5.052, 3.951, 6.537], [8.095, 9.594, 5.885], [8.754, 8.41, 8.449], [6.642, 6.403, 10.514], [2.889, 9.327, 10.329], [3.914, 3.305, 9.937], [2.573, 0.771, 5.853], [4.541, 2.48, 6.988], [5.128, 10.182, 6.018], [2.338, 8.086, 11.23], [1.523, 1.208, 13.894], [8.934, 8.77, 11.651], [7.739, 7.939, 12.344], [6.566, 4.857, 10.004], [5.102, 7.69, 12.176], [3.993, 2.449, 12.689], [2.708, 4.408, 9.893], [3.366, 3.854, 13.207], [2.347, 10.496, 7.289], [8.88, 2.387, 13.093], [4.578, 6.407, 7.768], [10.413, 2.814, 9.64], [0.337, 3.923, 10.747], [7.559, 4.018, 10.974], [9.538, 1.752, 10.508], [7.896, 7.128, 7.936], [5.435, 1.147, 6.7], [3.135, 2.264, 6.192], [9.962, 4.317, 6.98], [8.886, 10.312, 12.129], [4.354, 2.448, 8.594], [2.32, 7.533, 7.678], [6.473, 6.124, 6.01], [8.878, 5.3, 6.257], [1.109, 0.936, 5.172], [3.695, 10.109, 11.489], [0.96, 6.769, 8.153], [9.624, 3.639, 8.427], [4.681, 8.892, 6.903], [5.628, 5.337, 7.16], [1.284, 2.017, 9.131], [3.78, 10.468, 5.094], [10.352, 8.074, 12.161], [2.235, 7.949, 13.648], [1.581, 9.992, 9.617], [5.782, 5.656, 21.896], [7.037, 2.154, 23.477], [7.414, 5.699, 15.666], [6.062, 2.135, 19.815], [8.505, 5.658, 22.082], [5.783, 2.155, 21.895], [5.745, 0.405, 23.852], [3.403, 7.24, 18.406], [5.743, 7.411, 23.851], [1.458, 5.834, 12.111], [6.117, 7.241, 15.744], [7.102, 9.18, 17.891], [0.49, 3.907, 23.843], [9.621, 7.407, 22.37], [9.928, 7.44, 20.243], [9.806, 5.632, 18.409], [9.884, 3.887, 20.23], [3.22, 0.475, 18.747], [8.567, 0.421, 18.273], [7.039, 9.153, 23.477], [9.25, 0.213, 16.403], [3.257, 2.157, 22.091], [5.785, 9.152, 21.894], [9.62, 3.906, 22.369], [0.491, 0.406, 23.844], [7.121, 7.357, 19.781], [8.507, 9.156, 22.083], [2.122, 2.127, 18.292], [1.01, 2.568, 14.64], [4.369, 7.409, 22.381], [9.841, 0.365, 20.155], [8.187, 7.405, 23.9], [2.932, 3.907, 23.904], [4.611, 7.4, 20.147], [5.744, 3.909, 23.852], [2.142, 5.595, 18.143], [8.184, 3.907, 23.896], [1.782, 9.155, 23.477], [9.766, 2.132, 18.366], [0.49, 7.406, 23.844], [4.632, 0.376, 20.263], [7.2, 2.211, 17.928], [6.022, 5.612, 19.711], [1.913, 7.549, 19.715], [0.695, 2.175, 19.806], [0.533, 5.651, 21.887], [1.873, 3.927, 20.015], [1.783, 5.654, 23.476], [7.038, 5.657, 23.477], [1.724, 9.758, 17.962], [1.91, 0.397, 20.222], [4.618, 3.892, 20.198], [9.62, 0.407, 22.371], [3.255, 9.159, 22.091], [2.931, 0.407, 23.906], [3.256, 5.658, 22.09], [0.53, 2.154, 21.889], [8.186, 0.405, 23.899], [4.371, 0.407, 22.382], [9.766, 9.078, 18.266], [8.667, 3.892, 18.447], [0.641, 9.196, 19.804], [6.002, 9.139, 19.703], [4.371, 3.909, 22.38], [0.663, 4.942, 15.19], [3.298, 3.894, 18.542], [7.249, 5.466, 17.87], [0.532, 9.152, 21.889], [8.503, 2.156, 22.083], [1.784, 2.156, 23.476], [2.929, 7.407, 23.904], [0.755, 5.695, 19.764], [5.393, 8.991, 16.216], [0.385, 9.614, 16.391], [3.394, 8.101, 16.393], [8.582, 7.325, 18.252], [8.63, 4.876, 14.072], [4.493, 9.217, 18.25], [4.653, 2.084, 18.349], [6.478, 5.664, 13.1], [9.884, 3.798, 14.889], [4.62, 5.614, 18.263], [7.183, 3.713, 12.96], [7.134, 0.393, 19.848], [8.942, 3.911, 16.412], [5.661, 2.42, 16.445], [3.06, 6.011, 15.092], [3.74, 3.436, 16.437], [6.46, 3.812, 15.258], [7.17, 3.885, 19.921], [5.643, 0.552, 16.051], [0.89, 7.748, 15.84], [2.527, 4.137, 14.959], [3.936, 8.835, 12.829], [8.699, 7.077, 16.327], [3.119, 1.353, 13.564]]}, "structure_after_r2SCAN": {"cell_angstrom": [10.5, 10.5, 29.0], "elements": "O O Si O O O O O O O Si O O O Si Si O O Si Si O O Si Si O O Si O Si Si O Si Si Si Si Si O Si Si O Si O Si O O O O O Si O O O O O O Si O O O O O O O Si O O Si O O O O O O Hf Hf Hf O O O Hf O O O O O Hf O O O Hf Hf Hf O O O Hf O O O O O Hf O O O O O O O Hf O O O O Hf O Hf O O Hf Hf O O O Hf O O O O O Hf O Hf Hf Hf Hf O Hf O O O Hf O Hf Zr Zr O Zr O O O O Ti O Zr O O Zr O O O O O O Zr Ti O O", "tags": "101000101101001011110110100000111000111111111010111100001000001000010111221122212111221111121222212112122121221211111212211122222221111211122221111111111111111111111111", "positions_angstrom": [[8.697, 8.722, 10.024], [10.096, 2.97, 6.018], [1.316, 7.386, 12.215], [10.276, 7.886, 8.141], [8.275, 9.634, 7.497], [0.673, 5.413, 7.259], [5.092, 4.274, 10.381], [6.567, 9.819, 5.353], [0.951, 6.252, 9.674], [1.328, 10.329, 14.709], [7.968, 6.648, 6.367], [4.652, 9.295, 14.181], [10.433, 0.871, 7.562], [6.603, 4.826, 8.359], [6.529, 6.841, 12.05], [10.237, 1.318, 6.008], [5.591, 2.305, 12.88], [0.664, 1.015, 12.402], [9.591, 1.225, 12.01], [1.422, 5.028, 10.611], [8.426, 7.992, 5.511], [3.646, 2.169, 11.029], [2.359, 7.285, 15.144], [3.906, 7.888, 7.917], [3.97, 8.687, 9.305], [9.047, 0.356, 5.383], [1.273, 0.52, 8.393], [5.052, 3.951, 6.537], [8.095, 9.594, 5.885], [8.754, 8.41, 8.449], [6.725, 6.34, 10.516], [2.858, 9.308, 10.291], [3.909, 3.296, 9.92], [2.573, 0.771, 5.853], [4.541, 2.48, 6.988], [5.128, 10.182, 6.018], [2.306, 8.03, 11.125], [1.518, 1.118, 13.78], [8.924, 8.718, 11.638], [7.732, 7.904, 12.355], [6.564, 4.814, 9.989], [5.094, 7.591, 12.078], [4.008, 2.353, 12.597], [2.682, 4.366, 9.857], [3.399, 3.796, 13.024], [2.347, 10.496, 7.289], [8.898, 2.307, 13.024], [4.578, 6.407, 7.768], [10.401, 2.784, 9.616], [0.319, 3.87, 10.75], [7.535, 3.908, 10.907], [9.516, 1.69, 10.436], [7.896, 7.128, 7.936], [5.435, 1.147, 6.7], [3.135, 2.264, 6.192], [9.962, 4.317, 6.98], [8.901, 10.255, 12.125], [4.354, 2.448, 8.594], [2.32, 7.533, 7.678], [6.473, 6.124, 6.01], [8.878, 5.3, 6.257], [1.109, 0.936, 5.172], [3.648, 10.073, 11.465], [0.96, 6.769, 8.153], [9.624, 3.639, 8.427], [4.681, 8.892, 6.903], [5.628, 5.337, 7.16], [1.292, 2.016, 9.119], [3.78, 10.468, 5.094], [10.342, 8.012, 12.114], [2.248, 7.875, 13.537], [1.547, 9.979, 9.604], [5.737, 5.546, 21.63], [6.992, 2.044, 23.211], [7.404, 5.663, 15.393], [6.023, 2.031, 19.561], [8.46, 5.548, 21.816], [5.738, 2.045, 21.629], [5.7, 0.295, 23.586], [3.379, 7.129, 18.182], [5.698, 7.301, 23.585], [1.466, 5.781, 12.072], [6.104, 7.178, 15.543], [7.058, 9.074, 17.647], [0.445, 3.796, 23.577], [9.576, 7.296, 22.104], [9.88, 7.329, 19.969], [9.792, 5.523, 18.146], [9.845, 3.778, 19.965], [3.173, 0.371, 18.487], [8.524, 0.328, 18.01], [6.994, 9.043, 23.211], [9.179, 0.085, 16.143], [3.212, 2.047, 21.825], [5.74, 9.041, 21.627], [9.574, 3.796, 22.103], [0.446, 0.296, 23.578], [7.08, 7.26, 19.537], [8.462, 9.045, 21.817], [2.093, 2.029, 18.04], [1.004, 2.458, 14.546], [4.324, 7.299, 22.115], [9.801, 0.261, 19.889], [8.141, 7.294, 23.634], [2.886, 3.796, 23.637], [4.573, 7.291, 19.902], [5.698, 3.798, 23.586], [2.124, 5.487, 17.902], [8.139, 3.796, 23.629], [1.737, 9.045, 23.211], [9.735, 2.027, 18.104], [0.444, 7.296, 23.578], [4.59, 0.284, 20.004], [7.178, 2.119, 17.681], [5.997, 5.51, 19.46], [1.869, 7.452, 19.457], [0.659, 2.069, 19.542], [0.488, 5.54, 21.621], [1.833, 3.82, 19.764], [1.738, 5.544, 23.21], [6.993, 5.546, 23.21], [1.659, 9.671, 17.697], [1.877, 0.29, 19.964], [4.582, 3.777, 19.944], [9.575, 0.297, 22.105], [3.21, 9.049, 21.825], [2.886, 0.297, 23.64], [3.21, 5.548, 21.824], [0.485, 2.044, 21.623], [8.141, 0.295, 23.632], [4.326, 0.297, 22.116], [9.714, 8.971, 18.017], [8.636, 3.79, 18.198], [0.598, 9.096, 19.54], [5.968, 9.045, 19.471], [4.326, 3.799, 22.114], [0.67, 4.885, 14.914], [3.272, 3.787, 18.307], [7.239, 5.39, 17.633], [0.487, 9.041, 21.623], [8.458, 2.045, 21.817], [1.739, 2.046, 23.209], [2.884, 7.296, 23.638], [0.726, 5.594, 19.503], [5.414, 8.916, 16.061], [0.291, 9.443, 16.153], [3.394, 7.994, 16.206], [8.548, 7.2, 18.02], [8.672, 4.805, 13.841], [4.457, 9.119, 18.038], [4.626, 1.976, 18.092], [6.506, 5.617, 13.105], [9.895, 3.719, 14.676], [4.602, 5.508, 18.015], [7.191, 3.596, 12.884], [7.097, 0.29, 19.594], [8.948, 3.836, 16.183], [5.644, 2.327, 16.202], [3.09, 5.903, 14.914], [3.74, 3.348, 16.208], [6.52, 3.715, 15.049], [7.131, 3.782, 19.672], [5.659, 0.462, 15.857], [0.888, 7.576, 15.685], [2.52, 4.046, 14.756], [3.932, 8.753, 12.739], [8.698, 7.006, 16.077], [3.116, 1.307, 13.505]]}, "run_times": ["melt and quench of 2 cells with the learned potential PET-MAD, 64 runs (168 atoms): 2,771 to 4,837 s each on 4 vCPUs (AMD EPYC, Intel Xeon).", "r²SCAN relaxation, 128 runs (168 atoms): 106 to 725 s each on 16 vCPUs (AMD EPYC, Intel Xeon).", "HSE06 single point, 4 runs (168 atoms): 511 to 561 s each on 16 vCPUs (AMD EPYC)."]}